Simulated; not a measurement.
{"formula": "Er2SiO4S", "space_group": "Cmce", "property": "infrared spectrum", "method": {"name": "r²SCAN, from the harmonic vibrations at Γ and the Born charges", "program": "our DFT code", "known_error": "In our tests of r²SCAN on 200 measured infrared and Raman lines of 41 crystals, half of the frequencies were within 1.6% and nine in ten within 7%, soft ones worst, but no intensity was compared with a measurement; none of those tests used our PAW files with 4f in the core."}, "notes": ["By symmetry, the optical modes are 12Ag + 12B1g + 10B2g + 14B3g, seen in Raman spectra alone; 13B1u + 11B2u + 11B3u, seen in infrared spectra alone; and 10Au, seen in neither.", "Only a few kinds of bond are examined in naming a mode's motion, so it may also stretch others.", "The lines are at their harmonic, transverse frequencies. Stability away from Γ wasn't calculated. Intensities are areas, averaged over directions and for a mole of the formula as it's written. A relative one has the largest as 100, and is null where symmetry forbids the line. Brackets give the direction of the field that is absorbed. Only the main shares of the kinetic energy are given.", "The remaining notes are on the crystal's structure and ground state.", "Er is calculated as trivalent, with its 4f electrons held in the core, so their moment and levels are left out. Its PAW file is pslibrary's, regenerated with an added f projector that was set by agreement with VASP.", "The gap in r²SCAN is usually too narrow, but the 4f levels that are left out, above all Pr's and Tb's, can really lie inside a wide gap, and make the real one narrower still."], "caution": "Some of these results are doubtful; see the notes after them.", "structure": {"cell": {"a": 10.639, "b": 12.254, "c": 6.8}, "sites": [["Er", "8e", 0.25, 0.0604, 0.25], ["Er", "8f", 0, 0.1727, 0.5222], ["Si", "8e", 0.25, 0.3138, 0.25], ["O", "16g", 0.1268, 0.2359, 0.2632], ["O", "16g", 0.225, 0.1063, 0.5638], ["S", "8f", 0, 0.0083, 0.2462]], "relaxed_in": "r²SCAN", "starting_structure": "a calculated one from the Materials Project"}, "values": {"infrared_active_lines": 35, "strongest_line_cm-1": 903, "its_intensity_km_per_mol": 919, "total_intensity_km_per_mol": 5661, "highest_polar_longitudinal_frequency_cm-1": 1034, "lines": [{"frequency_cm-1": 61, "symmetry": "B1g", "relative_intensity": null, "raman_active": true, "kinetic_energy": "Er 88%"}, {"frequency_cm-1": 83, "symmetry": "B3g", "relative_intensity": null, "raman_active": true, "kinetic_energy": "Er 97%"}, {"frequency_cm-1": 83, "symmetry": "Ag", "relative_intensity": null, "raman_active": true, "kinetic_energy": "Er 89%"}, {"frequency_cm-1": 85, "symmetry": "B1u (∥ c)", "relative_intensity": 0, "raman_active": false, "kinetic_energy": "Er 86%"}, {"frequency_cm-1": 88, "symmetry": "B3u (∥ a)", "relative_intensity": 0, "raman_active": false, "kinetic_energy": "Er 81%"}, {"frequency_cm-1": 90, "symmetry": "B1g", "relative_intensity": null, "raman_active": true, "kinetic_energy": "Er 86%"}, {"frequency_cm-1": 97, "symmetry": "B1u (∥ c)", "relative_intensity": 2, "raman_active": false, "kinetic_energy": "Er 95%"}, {"frequency_cm-1": 104, "symmetry": "B2u (∥ b)", "relative_intensity": 0, "raman_active": false, "kinetic_energy": "Er 91%"}, {"frequency_cm-1": 108, "symmetry": "B2g", "relative_intensity": null, "raman_active": true, "kinetic_energy": "Er 98%"}, {"frequency_cm-1": 113, "symmetry": "Ag", "relative_intensity": null, "raman_active": true, "kinetic_energy": "Er 98%"}, {"frequency_cm-1": 117, "symmetry": "B3g", "relative_intensity": null, "raman_active": true, "kinetic_energy": "Er 95%"}, {"frequency_cm-1": 118, "symmetry": "Au", "relative_intensity": null, "raman_active": false, "kinetic_energy": "Er 96%"}, {"frequency_cm-1": 120, "symmetry": "B1g", "relative_intensity": null, "raman_active": true, "kinetic_energy": "Er 86%"}, {"frequency_cm-1": 125, "symmetry": "Ag", "relative_intensity": null, "raman_active": true, "kinetic_energy": "Er 95%"}, {"frequency_cm-1": 131, "symmetry": "B2u (∥ b)", "relative_intensity": 0, "raman_active": false, "kinetic_energy": "Er 59%, S 38%"}, {"frequency_cm-1": 132, "symmetry": "B3g", "relative_intensity": null, "raman_active": true, "kinetic_energy": "Er 87%"}, {"frequency_cm-1": 137, "symmetry": "Au", "relative_intensity": null, "raman_active": false, "kinetic_energy": "Er 99%"}, {"frequency_cm-1": 137, "symmetry": "B3u (∥ a)", "relative_intensity": 3, "raman_active": false, "kinetic_energy": "Er 70%, O 19%"}, {"frequency_cm-1": 137, "symmetry": "B1u (∥ c)", "relative_intensity": 2, "raman_active": false, "kinetic_energy": "Er 81%, S 16%"}, {"frequency_cm-1": 161, "symmetry": "B3g", "relative_intensity": null, "raman_active": true, "kinetic_energy": "Er 80%"}, {"frequency_cm-1": 165, "symmetry": "B2g", "relative_intensity": null, "raman_active": true, "kinetic_energy": "Er 81%"}, {"frequency_cm-1": 174, "symmetry": "B1g", "relative_intensity": null, "raman_active": true, "kinetic_energy": "O 85%", "motion": "turns SiO₄ groups"}, {"frequency_cm-1": 181, "symmetry": "B1u (∥ c)", "relative_intensity": 8, "raman_active": false, "kinetic_energy": "S 73%, Er 20%"}, {"frequency_cm-1": 188, "symmetry": "B2u (∥ b)", "relative_intensity": 27, "raman_active": false, "kinetic_energy": "O 36%, Er 33%, S 29%", "motion": "stretches Er–O"}, {"frequency_cm-1": 189, "symmetry": "B1g", "relative_intensity": null, "raman_active": true, "kinetic_energy": "O 78%", "motion": "turns SiO₄ groups"}, {"frequency_cm-1": 191, "symmetry": "B3u (∥ a)", "relative_intensity": 75, "raman_active": false, "kinetic_energy": "O 48%, Er 28%", "motion": "shifts SiO₄ groups"}, {"frequency_cm-1": 196, "symmetry": "B1u (∥ c)", "relative_intensity": 2, "raman_active": false, "kinetic_energy": "O 50%, S 23%, Er 16%"}, {"frequency_cm-1": 198, "symmetry": "B3g", "relative_intensity": null, "raman_active": true, "kinetic_energy": "O 51%, S 35%"}, {"frequency_cm-1": 205, "symmetry": "B3u (∥ a)", "relative_intensity": 1, "raman_active": false, "kinetic_energy": "O 71%, Er 15%", "motion": "turns SiO₄ groups"}, {"frequency_cm-1": 205, "symmetry": "B1g", "relative_intensity": null, "raman_active": true, "kinetic_energy": "O 60%, Si 16%, S 15%", "motion": "stretches Er–O"}, {"frequency_cm-1": 206, "symmetry": "Ag", "relative_intensity": null, "raman_active": true, "kinetic_energy": "S 45%, O 38%"}, {"frequency_cm-1": 211, "symmetry": "Au", "relative_intensity": null, "raman_active": false, "kinetic_energy": "O 72%, S 19%"}, {"frequency_cm-1": 216, "symmetry": "B2u (∥ b)", "relative_intensity": 23, "raman_active": false, "kinetic_energy": "O 41%, S 33%, Er 24%", "motion": "stretches Er–O"}, {"frequency_cm-1": 222, "symmetry": "B3g", "relative_intensity": null, "raman_active": true, "kinetic_energy": "O 69%, S 17%", "motion": "stretches Er–O"}, {"frequency_cm-1": 224, "symmetry": "B2g", "relative_intensity": null, "raman_active": true, "kinetic_energy": "O 60%, S 21%"}, {"frequency_cm-1": 224, "symmetry": "B2u (∥ b)", "relative_intensity": 30, "raman_active": false, "kinetic_energy": "O 57%, S 24%, Er 16%"}, {"frequency_cm-1": 246, "symmetry": "Au", "relative_intensity": null, "raman_active": false, "kinetic_energy": "O 84%", "motion": "turns SiO₄ groups"}, {"frequency_cm-1": 247, "symmetry": "B1u (∥ c)", "relative_intensity": 42, "raman_active": false, "kinetic_energy": "O 56%, Er 21%, Si 20%", "motion": "shifts SiO₄ groups"}, {"frequency_cm-1": 250, "symmetry": "Ag", "relative_intensity": null, "raman_active": true, "kinetic_energy": "S 74%, O 22%"}, {"frequency_cm-1": 257, "symmetry": "B3u (∥ a)", "relative_intensity": 0, "raman_active": false, "kinetic_energy": "O 52%, Er 27%", "motion": "shifts SiO₄ groups"}, {"frequency_cm-1": 261, "symmetry": "B3g", "relative_intensity": null, "raman_active": true, "kinetic_energy": "S 70%, O 23%"}, {"frequency_cm-1": 270, "symmetry": "B2g", "relative_intensity": null, "raman_active": true, "kinetic_energy": "O 80%", "motion": "turns SiO₄ groups"}, {"frequency_cm-1": 278, "symmetry": "B3g", "relative_intensity": null, "raman_active": true, "kinetic_energy": "O 49%, S 25%, Si 18%"}, {"frequency_cm-1": 278, "symmetry": "B1g", "relative_intensity": null, "raman_active": true, "kinetic_energy": "S 59%, O 25%"}, {"frequency_cm-1": 291, "symmetry": "B2u (∥ b)", "relative_intensity": 0, "raman_active": false, "kinetic_energy": "S 63%, O 28%"}, {"frequency_cm-1": 291, "symmetry": "B1u (∥ c)", "relative_intensity": 15, "raman_active": false, "kinetic_energy": "O 88%", "motion": "turns SiO₄ groups"}, {"frequency_cm-1": 296, "symmetry": "Ag", "relative_intensity": null, "raman_active": true, "kinetic_energy": "S 46%, O 40%"}, {"frequency_cm-1": 297, "symmetry": "B2g", "relative_intensity": null, "raman_active": true, "kinetic_energy": "S 59%, O 32%"}, {"frequency_cm-1": 299, "symmetry": "B1u (∥ c)", "relative_intensity": 0, "raman_active": false, "kinetic_energy": "S 55%, O 33%"}, {"frequency_cm-1": 305, "symmetry": "B3g", "relative_intensity": null, "raman_active": true, "kinetic_energy": "S 45%, O 39%"}, {"frequency_cm-1": 307, "symmetry": "Ag", "relative_intensity": null, "raman_active": true, "kinetic_energy": "O 71%, S 22%", "motion": "turns SiO₄ groups"}, {"frequency_cm-1": 312, "symmetry": "B3u (∥ a)", "relative_intensity": 10, "raman_active": false, "kinetic_energy": "S 53%, O 36%"}, {"frequency_cm-1": 326, "symmetry": "B1g", "relative_intensity": null, "raman_active": true, "kinetic_energy": "O 57%, Si 24%", "motion": "stretches Er–O"}, {"frequency_cm-1": 333, "symmetry": "Au", "relative_intensity": null, "raman_active": false, "kinetic_energy": "S 69%, O 19%"}, {"frequency_cm-1": 334, "symmetry": "B1u (∥ c)", "relative_intensity": 0, "raman_active": false, "kinetic_energy": "O 83%", "motion": "turns SiO₄ groups"}, {"frequency_cm-1": 346, "symmetry": "B3g", "relative_intensity": null, "raman_active": true, "kinetic_energy": "O 68%, Si 25%", "motion": "shifts SiO₄ groups"}, {"frequency_cm-1": 352, "symmetry": "B2g", "relative_intensity": null, "raman_active": true, "kinetic_energy": "O 80%", "motion": "bends SiO₄ groups"}, {"frequency_cm-1": 354, "symmetry": "B3u (∥ a)", "relative_intensity": 0, "raman_active": false, "kinetic_energy": "O 93%", "motion": "turns SiO₄ groups"}, {"frequency_cm-1": 358, "symmetry": "Ag", "relative_intensity": null, "raman_active": true, "kinetic_energy": "O 91%", "motion": "bends SiO₄ groups"}, {"frequency_cm-1": 382, "symmetry": "B2g", "relative_intensity": null, "raman_active": true, "kinetic_energy": "O 99%", "motion": "bends SiO₄ groups"}, {"frequency_cm-1": 384, "symmetry": "Au", "relative_intensity": null, "raman_active": false, "kinetic_energy": "O 95%", "motion": "bends SiO₄ groups"}, {"frequency_cm-1": 411, "symmetry": "B2u (∥ b)", "relative_intensity": 0, "raman_active": false, "kinetic_energy": "O 99%", "motion": "bends SiO₄ groups"}, {"frequency_cm-1": 421, "symmetry": "Ag", "relative_intensity": null, "raman_active": true, "kinetic_energy": "O 99%", "motion": "bends SiO₄ groups"}, {"frequency_cm-1": 443, "symmetry": "B3u (∥ a)", "relative_intensity": 5, "raman_active": false, "kinetic_energy": "O 69%, Si 27%", "motion": "bends SiO₄ groups"}, {"frequency_cm-1": 443, "symmetry": "B1u (∥ c)", "relative_intensity": 16, "raman_active": false, "kinetic_energy": "O 71%, Si 28%", "motion": "bends SiO₄ groups"}, {"frequency_cm-1": 455, "symmetry": "Au", "relative_intensity": null, "raman_active": false, "kinetic_energy": "O 100%", "motion": "bends SiO₄ groups"}, {"frequency_cm-1": 468, "symmetry": "B1g", "relative_intensity": null, "raman_active": true, "kinetic_energy": "O 77%, Si 22%", "motion": "bends SiO₄ groups"}, {"frequency_cm-1": 491, "symmetry": "B3g", "relative_intensity": null, "raman_active": true, "kinetic_energy": "O 75%, Si 23%", "motion": "bends SiO₄ groups"}, {"frequency_cm-1": 498, "symmetry": "B2u (∥ b)", "relative_intensity": 1, "raman_active": false, "kinetic_energy": "O 99%", "motion": "bends SiO₄ groups"}, {"frequency_cm-1": 526, "symmetry": "Au", "relative_intensity": null, "raman_active": false, "kinetic_energy": "O 70%, Si 27%", "motion": "bends SiO₄ groups"}, {"frequency_cm-1": 531, "symmetry": "B3u (∥ a)", "relative_intensity": 15, "raman_active": false, "kinetic_energy": "O 65%, Si 33%", "motion": "bends SiO₄ groups"}, {"frequency_cm-1": 534, "symmetry": "B1u (∥ c)", "relative_intensity": 7, "raman_active": false, "kinetic_energy": "O 71%, Si 28%", "motion": "bends SiO₄ groups"}, {"frequency_cm-1": 536, "symmetry": "B2u (∥ b)", "relative_intensity": 26, "raman_active": false, "kinetic_energy": "O 63%, Si 35%", "motion": "bends SiO₄ groups"}, {"frequency_cm-1": 560, "symmetry": "Ag", "relative_intensity": null, "raman_active": true, "kinetic_energy": "O 72%, Si 27%", "motion": "bends SiO₄ groups"}, {"frequency_cm-1": 561, "symmetry": "B1g", "relative_intensity": null, "raman_active": true, "kinetic_energy": "O 76%, Si 23%", "motion": "bends SiO₄ groups"}, {"frequency_cm-1": 579, "symmetry": "B2g", "relative_intensity": null, "raman_active": true, "kinetic_energy": "O 75%, Si 23%", "motion": "bends SiO₄ groups"}, {"frequency_cm-1": 594, "symmetry": "B3g", "relative_intensity": null, "raman_active": true, "kinetic_energy": "O 78%, Si 20%", "motion": "bends SiO₄ groups"}, {"frequency_cm-1": 880, "symmetry": "Au", "relative_intensity": null, "raman_active": false, "kinetic_energy": "O 95%", "motion": "stretches Si–O symmetrically"}, {"frequency_cm-1": 885, "symmetry": "B2g", "relative_intensity": null, "raman_active": true, "kinetic_energy": "O 95%", "motion": "stretches Si–O"}, {"frequency_cm-1": 893, "symmetry": "B2u (∥ b)", "relative_intensity": 4, "raman_active": false, "kinetic_energy": "O 98%", "motion": "stretches Si–O symmetrically"}, {"frequency_cm-1": 896, "symmetry": "Ag", "relative_intensity": null, "raman_active": true, "kinetic_energy": "O 98%", "motion": "stretches Si–O symmetrically"}, {"frequency_cm-1": 900, "symmetry": "B1g", "relative_intensity": null, "raman_active": true, "kinetic_energy": "O 61%, Si 39%", "motion": "stretches Si–O antisymmetrically"}, {"frequency_cm-1": 902, "symmetry": "B3u (∥ a)", "relative_intensity": 42, "raman_active": false, "kinetic_energy": "O 62%, Si 38%", "motion": "stretches Si–O antisymmetrically"}, {"frequency_cm-1": 903, "symmetry": "B1u (∥ c)", "relative_intensity": 100, "raman_active": false, "kinetic_energy": "O 63%, Si 37%", "motion": "stretches Si–O antisymmetrically"}, {"frequency_cm-1": 931, "symmetry": "B3g", "relative_intensity": null, "raman_active": true, "kinetic_energy": "O 64%, Si 36%", "motion": "stretches Si–O antisymmetrically"}, {"frequency_cm-1": 945, "symmetry": "B2g", "relative_intensity": null, "raman_active": true, "kinetic_energy": "O 62%, Si 38%", "motion": "stretches Si–O antisymmetrically"}, {"frequency_cm-1": 946, "symmetry": "B1g", "relative_intensity": null, "raman_active": true, "kinetic_energy": "O 55%, Si 44%", "motion": "stretches Si–O antisymmetrically"}, {"frequency_cm-1": 962, "symmetry": "B3u (∥ a)", "relative_intensity": 49, "raman_active": false, "kinetic_energy": "O 58%, Si 42%", "motion": "stretches Si–O antisymmetrically"}, {"frequency_cm-1": 969, "symmetry": "B3g", "relative_intensity": null, "raman_active": true, "kinetic_energy": "O 58%, Si 42%", "motion": "stretches Si–O antisymmetrically"}, {"frequency_cm-1": 974, "symmetry": "B2u (∥ b)", "relative_intensity": 98, "raman_active": false, "kinetic_energy": "O 60%, Si 40%", "motion": "stretches Si–O antisymmetrically"}, {"frequency_cm-1": 982, "symmetry": "Ag", "relative_intensity": null, "raman_active": true, "kinetic_energy": "O 63%, Si 37%", "motion": "stretches Si–O antisymmetrically"}, {"frequency_cm-1": 986, "symmetry": "B1u (∥ c)", "relative_intensity": 9, "raman_active": false, "kinetic_energy": "O 57%, Si 43%", "motion": "stretches Si–O antisymmetrically"}, {"frequency_cm-1": 991, "symmetry": "Au", "relative_intensity": null, "raman_active": false, "kinetic_energy": "O 62%, Si 38%", "motion": "stretches Si–O antisymmetrically"}]}, "ground_state": {"method": "r²SCAN", "program": "our DFT code", "energy_above_hull_meV_per_atom": 3, "magnetic_order_without_4f_moments": "none"}, "notes_on_the_results": {"notes": ["The second strongest line, at 974 cm⁻¹, is 98% as strong as the strongest, so a small error could make them change places.", "The Born charges, as means over directions and each element's atoms, are 3.74 for Er, 3.27 for Si, −2.18 for O and −2.04 for S. A line's dipole needn't follow from the mean Born charges, since their principal values run from −2.82 to −1.46 for O and from −2.67 to −1.63 for S."]}, "run_times": {"this_property": ["Our DFT code, r²SCAN DFPT Γ-point phonons, permittivity and Born charges with their ground state (32 atoms, 24 k-points, 192-point k-mesh for the field's response in a reduced basis): 8.9 min on 16 vCPUs (AMD EPYC)."]}}